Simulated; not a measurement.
{"material": "amorphous Co₇₀B₂₅Ga₅", "nominal_atomic_percent": {"B": 25.0, "Co": 70.0, "Ga": 5.0}, "how_its_cells_were_made": "The learned potential PET-OMat-S 1.0 cooled 4 melts of about 100 atoms (starting temperature 2400 to 2700 K) at 66 to 73 K/ps, with its pressure corrected to DFT's, to 45% of their starting temperature, and then to 300 K in a few ps. VASP, in r²SCAN at one k-point, with collinear spin from a ferromagnetic start, then relaxed each glass's atoms and volume at 0 K. So fast a quench leaves more disorder than a real glass has, and the composition may really crystallise or unmix.", "cell": "Number 3 of 4. One cell's values scatter about the glass's.", "atoms_in_the_cell": {"B": 25, "Co": 70, "Ga": 5}, "structure": {"method": "A learned potential's quench, relaxed in r²SCAN by VASP.", "cubic_cell_side_angstrom": 9.868, "positions_angstrom": {"B": [[2.76, 5.26, 1.66], [5.34, 5.14, 9.47], [2.42, 8.81, 8.34], [7.42, 3.23, 5.08], [7.72, 7.02, 9.74], [0.77, 7.82, 2.35], [8.39, 5.86, 2.91], [6.1, 4.13, 0.86], [5.5, 1.48, 7.74], [0.17, 2.09, 7.54], [4.42, 1.01, 3.58], [3.56, 8.25, 1.19], [6.16, 0.84, 0.97], [7.05, 8.5, 2.26], [1.36, 1.7, 1.05], [0.38, 0.87, 3.56], [5.48, 8.12, 4.76], [1.06, 6.07, 7.92], [3.28, 1.97, 1.2], [2.24, 8.97, 2.1], [7.3, 0.58, 4.79], [4.41, 6.13, 6.84], [8.24, 7.07, 5.57], [5.62, 5.11, 7.66], [3.96, 2.59, 8.17]], "Co": [[5.85, 3.29, 8.69], [4.22, 8.7, 9.24], [9.66, 8.45, 5.87], [7.13, 1.65, 6.48], [4.64, 1.35, 9.64], [0.72, 5.81, 1.78], [4.42, 8.13, 6.51], [1.71, 7.68, 0.33], [6.35, 6.43, 6.18], [4.44, 6.44, 4.53], [6.02, 2.1, 4.28], [4.46, 0.05, 1.75], [9.24, 3.12, 6.04], [2.19, 9.0, 6.29], [0.73, 4.12, 7.94], [8.58, 1.88, 4.15], [4.63, 5.05, 2.54], [7.13, 8.77, 5.76], [2.91, 1.12, 5.17], [6.55, 8.67, 0.32], [2.46, 0.2, 0.27], [8.65, 7.51, 1.71], [8.66, 9.24, 3.75], [0.41, 9.73, 1.74], [7.41, 5.22, 8.86], [2.1, 2.6, 6.76], [6.03, 9.35, 7.78], [3.7, 4.57, 8.03], [7.95, 7.74, 7.83], [9.59, 6.24, 9.42], [3.94, 6.4, 0.43], [8.32, 5.02, 1.17], [0.6, 7.99, 7.9], [1.97, 5.21, 9.65], [7.05, 7.13, 3.79], [8.38, 3.0, 8.31], [7.08, 4.13, 6.74], [3.98, 3.81, 0.48], [6.35, 6.25, 1.11], [3.76, 3.0, 3.73], [5.37, 2.41, 1.95], [9.69, 4.29, 3.3], [1.28, 2.7, 4.24], [4.78, 2.71, 6.32], [9.66, 1.44, 9.61], [2.21, 2.52, 9.2], [3.7, 8.96, 4.04], [2.23, 5.02, 3.69], [5.74, 4.5, 4.65], [7.14, 1.03, 9.06], [8.96, 5.76, 7.02], [0.47, 0.89, 5.67], [9.62, 2.23, 2.1], [3.59, 0.66, 7.58], [1.25, 0.52, 7.98], [2.85, 6.89, 7.99], [8.08, 5.16, 4.82], [8.76, 0.22, 7.45], [1.26, 9.0, 3.98], [1.95, 3.45, 1.91], [5.07, 7.64, 2.44], [0.1, 3.74, 0.3], [6.1, 9.59, 3.53], [9.75, 6.86, 4.0], [5.14, 0.39, 5.69], [2.39, 1.05, 2.78], [7.62, 2.73, 0.69], [2.74, 7.08, 2.63], [5.66, 6.99, 8.56], [7.95, 0.46, 1.68]], "Ga": [[0.74, 4.92, 5.54], [3.37, 4.48, 5.64], [7.26, 3.67, 2.87], [9.11, 8.96, 9.64], [2.2, 7.05, 5.13]]}}, "density": {"method": "The volume that VASP's r²SCAN gave after the learned potential's quench.", "known_error": "Against 31 measured amorphous metals it was 3% high on average, and its root-mean-square error in a change was 9%.", "g_per_cm3": 8.2}}